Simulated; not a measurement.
{"formula": "Pb3ZrTi2O9", "space_group": "Cm", "property": "Bader charges", "method": {"name": "r²SCAN, with Bader's analysis of the density", "program": "our DFT code", "known_error": "In our tests on over 100 crystals, our DFT code's and VASP's mean charges of an element differed by 0.01 e in the median, and by about 0.3 e at most, in perchlorates, where our DFT code's match a calculation with all the electrons."}, "notes": ["Sites are numbered by element in the order of the structure's list, and are given only where an element's atoms differ by 0.05 e or more.", "A Bader charge is not an oxidation state: in a salt it's usually smaller, and in an alloy it also counts how the atoms share the space.", "Our own script averages the atoms' charges, and gives any maximum of the density on a bond between two like atoms of a non-metal or metalloid to those atoms.", "The values leave out spin–orbit coupling.", "The remaining notes are on the crystal's structure and ground state.", "The gap in r²SCAN is typically 20 to 30% too narrow, by our tests."], "structure": {"cell": {"a": 10.277, "b": 5.603, "c": 7.035, "beta": 85.87}, "sites": [["Pb", "2a", 0, 0, 0], ["Pb", "2a", 0.3346, 0, 0.3257], ["Pb", "2a", 0.6577, 0, 0.6918], ["Zr", "2a", 0.976, 0, 0.4957], ["Ti", "2a", 0.3055, 0, 0.8242], ["Ti", "2a", 0.6511, 0, 0.1651], ["O", "2a", 0.1192, 0, 0.6615], ["O", "2a", 0.4409, 0, -0.0332], ["O", "2a", 0.7878, 0, 0.3039], ["O", "4b", 0.0345, 0.2623, 0.297], ["O", "4b", 0.1962, 0.2527, -0.0254], ["O", "4b", 0.358, 0.2449, 0.6414]], "relaxed_in": "r²SCAN", "starting_structure": "a calculated one from the Materials Project"}, "values": {"mean_charges_e": {"Pb": 1.41, "Zr": 2.62, "Ti": 2.31, "O": -1.28}, "charges_of_unlike_sites_e": {"O1": -1.31, "O2": -1.19, "O3": -1.21, "O4": -1.31, "O5": -1.28, "O6": -1.3}, "mean_basin_volumes_Å3": {"Pb": 20.2, "Zr": 10.2, "Ti": 7.2, "O": 13.0}}, "ground_state": {"method": "r²SCAN", "program": "our DFT code", "energy_above_hull_meV_per_atom": 20, "magnetic_order": "none"}, "run_times": {"this_property": ["Our DFT code, r²SCAN single point with Bader charges (15 atoms, 240 k-points): 13 s on 16 vCPUs (AMD EPYC)."]}}